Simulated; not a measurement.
{"formula": "GaC4N2H4Cl3", "space_group": "C2/c", "property": "band gap under pressure", "method": {"name": "r²SCAN+rVV10, from cells of slightly less and more volume with the shape and atoms relaxed, at 0 K", "program": "dft", "known_error": "In our tests of r²SCAN on nine mostly stiff crystals without moments, the gap's dE/d ln V was on average 1.0 eV from the measured one and its dE/dP 7 meV per GPa, though a soft crystal's error per GPa can be many times that."}, "notes": ["Its molecules, chains or layers are only weakly bound to one another, so the modulus, and any slope per GPa, is rough.", "The remaining notes are on the crystal's structure and ground state.", "The gap in r²SCAN+rVV10 is typically 20 to 30% too narrow, by our tests."], "structure": {"cell": {"a": 10.996, "b": 6.298, "c": 11.473, "beta": 101.4}, "sites": [["Ga", "4e", 0, 0.2205, 0.25], ["C", "8f", 0.1699, 0.0883, 0.4858], ["C", "8f", 0.2367, 0.3966, 0.4139], ["N", "8f", 0.1572, 0.2345, 0.4002], ["H", "8f", 0.1062, 0.0445, 0.9737], ["H", "8f", 0.2259, 0.4844, 0.8446], ["Cl", "4e", 0, 0.8728, 0.25], ["Cl", "8f", 0.1098, 0.3799, 0.135]], "relaxed_in": "r²SCAN+rVV10", "starting_structure": "a measured one from the Crystallography Open Database"}, "values": {"gap_slope_with_pressure_meV_per_GPa": -90.8, "gap_slope_with_log_volume_eV": 1.3, "least_direct_gap_slope_with_log_volume_eV": 1.2, "hydrostatic_bulk_modulus_GPa": 14.3}, "ground_state": {"method": "r²SCAN+rVV10", "program": "dft", "energy_above_hull_meV_per_atom": 205, "band_gap_eV": 3.47, "magnetic_order": "none"}, "notes_on_the_results": {"notes": ["With 2% less and more volume (steps of 0.02 in ln V), and the shape and atoms relaxed, the pressure changes by +0.31 and −0.26 GPa, which is a bulk modulus of 14.3 GPa. Each 1% of volume changes a by 0.23%, b by 0.50% and c by 0.32%, and the angles too.", "The r²SCAN+rVV10 gap changes by −27 meV when squeezed and by +25 meV when stretched, so dE/d ln V is 1.30 eV and dE/dP is −90.8 meV per GPa.", "The least direct gap changes by −24 meV when squeezed and by +23 meV when stretched, so its dE/d ln V is 1.20 eV and its dE/dP is −84.0 meV per GPa."]}, "run_times": {"this_property": ["r²SCAN+rVV10 relaxation in a fixed cell, 9 runs (28 atoms, 108 k-points): from 12 s (1 step) to 33 s (7 steps) on 16 vCPUs (AMD EPYC), summing to 3.1 min.", "r²SCAN+rVV10 single point with band energies, 3 runs (28 atoms, bands at 34 k-points): from 8 s (24 k-points) to 11 s (30 k-points) on 16 vCPUs (AMD EPYC), summing to 28 s.", "Together these used 57 vCPU-minutes."]}}